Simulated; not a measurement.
{"formula": "ZnSiP2", "space_group": "I-42d", "property": "the electronic permittivity and Born charges in a chosen functional, on the same structure", "method": {"name": "the electrons' response, starting from the crystal as relaxed in r²SCAN", "program": "our DFT code", "settings": {"functional": "pbesol"}, "run_in": "PBEsol", "as_run": ["Our DFT code calculated the response to a field by perturbation theory in PBEsol, on the structure from r²SCAN."], "by_quantity": ["birefringence: PBEsol, on the structure from r²SCAN, of the electrons alone, at long wavelengths; in size", "electronic permittivity: PBEsol, on the structure from r²SCAN", "refractive index: PBEsol, on the structure from r²SCAN, of the electrons alone, at long wavelengths"], "in_general": "Perturbation theory in the chosen functional, with no U, gives the electrons' response to a uniform field, with local fields and exchange and correlation. The structure and magnetic order stay the ground state's, so a difference between functionals is the electrons' alone. Against about 20 crystals' measurements, the mean permittivity in PBEsol was typically 10% high, in r²SCAN 4% high and in HSE06 2% off, more at narrow gaps. Our DFT code, or in a repeat VASP, gives the permittivity and the Born charges, and our own scripts impose the crystal's symmetry and the charges' sum rule, and take square roots for the indices."}, "notes": ["Our DFT code calculated the response to a field by perturbation theory in PBEsol, on the structure from r²SCAN."], "values": {"electronic_permittivity_in_PBEsol": 10.83, "refractive_index_in_PBEsol": 3.291, "birefringence_in_PBEsol": 0.019}, "structure": {"cell": {"a": 5.377, "c": 10.466}, "sites": [["Zn", "4a", 0, 0, 0], ["Si", "4b", 0, 0, 0.5], ["P", "8d", 0.2668, 0.25, 0.125]], "relaxed_in": "r²SCAN", "starting_structure": "a calculated one from the Open Quantum Materials Database"}, "notes_on_the_results": {"notes": ["Electronic permittivity ε∞, with the ions held: 10.79 in the plane of a and b and 10.92 along c, with a mean of 10.83. Well below the gap and above the vibrations, the mean gives a refractive index of 3.291, and the birefringence is 0.019, with the higher index for a field along c.", "Born charges in e, as means over directions: Zn +1.60, Si +2.17, P −1.89 (principal values −2.10, −1.83 and −1.73)."]}, "run_times": {"this_calculation": ["Our DFT code, PBEsol single point (8 atoms, 5×5×5 k-mesh): 2 s on 4 vCPUs (AMD EPYC).", "Our DFT code, PBEsol DFPT permittivity and Born charges with their ground state (8 atoms, 5×5×5 k-mesh, 6×6×6 k-mesh for the field's response in a reduced basis): 45 s on 4 vCPUs (AMD EPYC).", "Together these used 3.1 vCPU-minutes."]}}